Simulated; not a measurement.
{"formula": "NiSi", "space_group": "Pnma", "property": "relaxed structure and ground state", "method": {"name": "vdW-DF-cx", "program": "VASP 6.6.1", "in_general": "The crystal is relaxed with density functional theory in VASP, a plane-wave PAW code, using vdW-DF-cx, a nonlocal van der Waals functional, with spin. DFT starts from a learned potential's guess (PET-MAD or PET-OMat) where that lies near the starting structure, and from the starting structure too where the guess goes far. A few collinear magnetic orders are tried wherever a moment survives, and the relaxation keeps the starting symmetry unless such an order lowers it. All this is at 0 K, for perfectly ordered crystals, without zero-point energy, spin–orbit coupling or a Hubbard U. VASP gives the energies, forces and stresses, and our own optimiser moves the atoms and the cell, with the stress corrected for the finite cutoff."}, "values": {"volume_Å3_per_atom": 11.95, "density_g_per_cm3": 6.03, "formation_energy_eV_per_atom": -0.543, "band_gap_eV": 0.0, "magnetic_order": "none"}, "structure": {"cell": {"a": 5.144, "b": 3.347, "c": 5.553}, "sites": [["Ni", "4c", 0.0088, 0.25, 0.1874], ["Si", "4c", 0.1795, 0.25, 0.5852]], "relaxed_in": "vdW-DF-cx", "starting_structure": "a measured one from the Crystallography Open Database", "before_relaxation": {"space_group": "Pnma", "cell": {"a": 5.173, "b": 3.338, "c": 5.605}, "sites": [["Ni", "4c", 0.0078, 0.25, 0.1875], ["Si", "4c", 0.1787, 0.25, 0.5825]]}}, "measured": ["Measured at an unlisted temperature: a = 5.173 Å, b = 3.338 Å and c = 5.605 Å (Lord et al., Journal of Applied Crystallography, 2015; COD 2300558). The relaxed volume is 1.2% smaller. In the measured cell, the relaxed fractional coordinates put every atom within 0.02 Å of its measured place."], "notes_on_the_results": {"notes": ["Relaxed NiSi: space group Pnma, 8 atoms in the primitive cell, 11.95 Å³ per atom, 6.03 g/cm³", "Neighbours: Ni has 6 Si at 2.27 to 2.39 Å and 4 Ni (2 at 2.66 and 2 at 2.67 Å). Si has 6 Ni at 2.27 to 2.39 Å and 2 Si at 2.67 Å.", "Formation energy: −0.543 eV per atom, from ferromagnetic fcc Ni (space group Fm-3m) and Si (space group Fd-3m).", "Magnetism: no moments. No lower state came from starting with parallel spins.", "Band gap (vdW-DF-cx): none, so it is a metal. Its electrons could fill whole bands, but these overlap the next by at least 1.98 eV. The density of states at the Fermi level, averaged over about 0.1 eV, is 0.26 per eV per atom."]}, "run_times": {"this_calculation": ["VASP, vdW-DF-cx single point, 5 runs (8 atoms): from 35 s (54 k-points, spin-polarised, light settings) to 81 s (240 k-points, spin-polarised, light settings) on 16 vCPUs, summing to 5.1 min.", "The learned potential PET-OMat, finite-difference Hessian to precondition DFT's relaxation, 2 runs (8 atoms): 9 to 10 s each on 4 vCPUs (AMD EPYC).", "VASP, vdW-DF-cx relaxation, 2 runs (8 atoms): 3.2 min (480 k-points, 4 steps) and 3.4 min (224 k-points, 5 steps) on 16 vCPUs (AMD EPYC).", "VASP, vdW-DF-cx single point with band energies (8 atoms, 480 k-points, bands at 222 k-points): 1.7 min on 16 vCPUs (AMD EPYC).", "Together these used 3.6 vCPU-hours."]}}